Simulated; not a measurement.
{"formula": "Rb2Y2UTe6", "space_group": "C2/m", "property": "magnetic ground state among collinear orders", "method": {"name": "r²SCAN+rVV10", "program": "dft", "known_error": "On compounds of Ce, Yb and the actinides in our tests, it told rightly whether a magnet has a net moment or is an antiferromagnet in 29 of 41, and gave moments to 30 of 43 that have no magnetic order. Its competing phases and elements may have used any of our builds. Put on one zero, their energies agreed within 0.13 meV per atom in nine of ten, but about one magnetic run in fifty ended in another state."}, "notes": ["The moments are spins alone, and a site's is that within a sphere whose radius is about 0.4 of its atom's shortest bond.", "A label such as Te1 counts that element's sites, in the structure's order.", "The values with spin–orbit coupling rest on a further run, with no atom moved and the spins started along c. All the others leave it out. A small change in an actinide's spin doesn't show that the coupling matters little.", "A partly filled 5f shell has several states in r²SCAN, and a calculation can end in one that is up to 0.1 eV per atom above the lowest, with another gap and another ranking of the magnetic orders.", "The moments on uranium are the spins alone, without the orbital moment, which opposes the spin and is usually as large or larger. The real moments on uranium, and their order, may be quite different, or they may vanish.", "With moments on an open 5f shell, the gap in r²SCAN+rVV10 was typically one to two thirds of HSE06's in our tests, both without spin–orbit coupling, which may narrow them.", "With spin–orbit coupling a gap in r²SCAN+rVV10 is usually too narrow, so it needn't be nearer the real one than the gap without.", "The nearest spins form triangles, whose three spins can't all be opposed. So a non-collinear order, which this search leaves out, may be lower."], "caution": "Some of these results are doubtful; see the notes after them.", "structure": {"cell": {"a": 7.632, "b": 13.227, "c": 9.017, "beta": 106.51}, "sites": [["Rb", "4g", 0, 0.1668, 0], ["Y", "4h", 0, 0.3322, 0.5], ["U", "2c", 0, 0, 0.5], ["Te", "4i", 0.266, 0, 0.2992], ["Te", "8j", 0.2354, 0.1645, 0.7025]], "relaxed_in": "r²SCAN+rVV10", "starting_structure": "a calculated one from the Alexandria database"}, "values": {"magnetic_order": "antiferromagnetic", "kind_of_order_is_decided_in_this_method": true, "net_moment_μB_per_formula_unit": 0.0, "site_moments_μB": {"U": [2.16, -2.16], "Te1": [0.03, -0.03]}, "with_spin_orbit": {"sizes_of_spin_moments_μB": {"U": 2.02}}, "without_it_on_the_same_k_points": {"sizes_of_spin_moments_μB": {"U": 2.16}}, "list_of_orders": [{"order": "the ground state's order (spins opposed in 2/3 of the U–U pairs at 7.63 Å and all at 9.02 Å)", "energy_meV_per_magnetic_atom": -5.0}, {"order": "spins opposed in 2/3 of the U–U pairs at 7.63 Å and none at 9.02 Å", "energy_meV_per_magnetic_atom": -5.0}, {"order": "parallel spins", "energy_meV_per_magnetic_atom": 0}, {"order": "spins opposed in none of the U–U pairs at 7.63 Å and all at 9.02 Å", "energy_meV_per_magnetic_atom": 0.0}]}, "ground_state": {"method": "r²SCAN+rVV10", "program": "dft", "energy_above_hull_meV_per_atom": 34}, "notes_on_the_results": {"notes": ["By their coarse meshes of k-points, the list's energies can be several meV off.", "Spins are opposed in 2/3 of the U–U pairs at 7.63 Å and in all at 9.02 Å. The spins form alternating (1 1 −1) layers, 5.9 Å apart. With its spins parallel, the net moment is 2.00 μB per formula unit, which counts the spin outside the spheres too.", "This is the lowest state found from seven collinear starts. The list's distances and energies, per U, are from rougher runs with fewer k-points, on the structure relaxed from parallel spins. With the full k-points, and relaxed only where that promised a gain, this state lies 4.2 meV per U below parallel spins. Relaxing this order promised next to no gain, so its structure is the one to which the parallel start relaxed. The list leaves out the state without moments, which lies at +1201.", "The ground state's band edges weren't searched for again with spin–orbit coupling, so its gap with that may be too wide."]}}